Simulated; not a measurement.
{"formula": "Mg(HSeO3)2", "space_group": "P2_1/c", "property": "refractive index and optical absorption", "method": {"name": "r²SCAN by independent particles, moved to HSE06's gap, without excitons, local fields, phonons or spin–orbit coupling", "program": "dft", "known_error": "In our tests on 54 crystals with direct gaps over 1.2 eV, it missed the refractive index measured below the gap by 3% on average, while Abbe numbers were about a quarter too high, and absorption near the edge was often only half the measured."}, "notes": ["Coordinates of k are in the reciprocal axes of the conventional cell.", "The remaining notes are on the crystal's structure and ground state.", "The gap in r²SCAN is typically 20 to 30% too narrow, by our tests."], "structure": {"cell": {"a": 5.575, "b": 5.26, "c": 10.551, "beta": 120.91}, "sites": [["Mg", "2a", 0, 0, 0], ["H", "4e", 0.2965, 0.0394, 0.5273], ["Se", "4e", 0.3226, 0.6825, 0.3349], ["O", "4e", 0.1747, 0.5751, 0.7203], ["O", "4e", 0.2572, 0.7474, 0.4714], ["O", "4e", 0.314, 0.2166, 0.5675]], "relaxed_in": "r²SCAN", "starting_structure": "a measured one from the Crystallography Open Database"}, "values": {"refractive_index_at_long_wavelengths": 1.75, "electronic_permittivity": 3.07, "refractive_index_at_589_nm": 1.78, "refractive_index_at_589_nm_by_polarisation": {"along b": 1.72, "at 16° from a": 1.8, "at 47° from c": 1.81}, "birefringence_at_long_wavelengths": 0.087, "birefringence_at_589_nm": 0.095, "abbe_number": 43, "onset_of_direct_absorption_at_1_per_μm_eV": 6.14, "onset_above_band_gap_eV": 0.2, "onset_of_direct_absorption_at_10_per_μm_eV": 6.32, "direct_absorption_at_589_nm_per_μm": 0, "efficiency_of_an_ideal_solar_cell_0.5_μm_thick_by_direct_absorption_percent": 0.0}, "ground_state": {"method": "r²SCAN", "program": "dft", "energy_above_hull_meV_per_atom": 0, "magnetic_order": "none"}, "notes_on_the_results": {"notes": ["Every transition is moved up by 1.08 eV, which makes the least direct gap 6.12 eV, as in HSE06. The band gap in HSE06 is 5.95 eV, and without phonons nothing is absorbed between the two.", "The transition across r²SCAN's least direct gap, at the zone-boundary point k = (0.5, 0, 0), is forbidden or nearly so: its Kane energy 2|p|²/m is under 0.01 eV. The first transition at that point whose mean Kane energy is 1 eV or more lies 0.11 eV higher.", "Some polarisation reaches 1 per μm at 6.12 eV, and at 6.21 eV all of them do, a spread of 0.09 eV. The first polarisation lies at 16° from a and the last at 13° from c, 88° apart.", "Up to 13 eV, the mean ε₂, smoothed, has peaks of 3.6 at 7.0 eV, 4.0 at 8.2 eV, 2.3 at 11.4 eV and 3.0 at 12.4 eV.", "The onsets share the error of HSE06's gap. In our tests on crystals other than halides to which it gave 4 to 6 eV, HSE06 missed 14 measured band gaps by 0.4 eV on average, nearly always too narrow, and 28 edges of absorption by as much, either way."]}, "run_times": {"this_property": ["HSE06 single point with band energies (22 atoms, 18 k-points, bands at 6 k-points): 18 s on 16 vCPUs (AMD EPYC).", "r²SCAN single point with independent-particle optics, 2 runs (22 atoms, 64 k-points): 26 s (1 k-point for the optics, 40 empty bands) and 17 min (61 empty bands) on 4 vCPUs (AMD EPYC).", "Together these used 74 vCPU-minutes."]}}